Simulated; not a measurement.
{"formula": "Zr3Sn2Se8", "space_group": "C2/m", "property": "band gap", "method": {"name": "HSE06, without phonons or spin–orbit coupling, but for the values that name the coupling", "program": "dft", "known_error": "In our tests on 27 semiconductors to which it gave under 1 eV, HSE06 missed the measured gap by 0.2 eV on average."}, "notes": ["HSE06's band edges were sought on its k-mesh, at points where the ground state's bands lie at or near their edges, and where its own levels pointed to a narrower gap. So a place that symmetry doesn't fix is usually taken from those bands, and is only rough.", "The change that spin–orbit coupling makes to the gap is from HSE06 made self-consistent with it.", "Coordinates of k are in the reciprocal axes of the conventional cell."], "values": {"band_gap_eV": 0.9, "gap_type": "indirect", "valence_top_at": "near k = (1, 0.33, 0)", "conduction_bottom_at": "Γ", "least_direct_gap_eV": 1.22, "least_direct_gap_at": "near k = (0.18, 0.01, 0.21)", "band_gap_with_spin_orbit_eV": 0.88, "least_direct_gap_with_spin_orbit_eV": 1.19}, "structure": {"cell": {"a": 14.494, "b": 7.68, "c": 6.749, "beta": 107.25}, "sites": [["Zr", "2a", 0, 0, 0], ["Zr", "4h", 0, 0.2623, 0.5], ["Sn", "4i", 0.2513, 0, 0.8341], ["Se", "4i", 0.1093, 0, 0.3982], ["Se", "4i", 0.3835, 0, 0.5614], ["Se", "8j", 0.1119, 0.2426, 0.9013]], "relaxed_in": "r²SCAN+rVV10", "starting_structure": "a calculated one from the Alexandria database"}, "ground_state": {"method": "r²SCAN+rVV10", "program": "dft", "energy_above_hull_meV_per_atom": 82, "band_gap_eV": 0.59, "band_gap_with_spin_orbit_eV": 0.58, "magnetic_order": "none"}, "run_times": {"this_property": ["HSE06 single point with band energies, 2 runs (13 atoms): 12 s (12 k-points, bands at 1 k-point) and 33 s (48 k-points, bands at 6 k-points) on 16 vCPUs (AMD EPYC).", "HSE06+SOC single point with band energies (13 atoms, 12 k-points, bands at 1 k-point): 81 s on 32 vCPUs (Intel Xeon).", "Together these used 55 vCPU-minutes."]}}